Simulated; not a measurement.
{"formula": "C15H20N2O", "space_group": "Cc", "property": "orbital make-up of the electronic states", "method": {"name": "r²SCAN+rVV10, with Löwdin's projections of the states", "program": "our DFT code", "known_error": "In our tests on 61 crystals, our DFT code and VASP agreed within 0.05 eV on a centre and 1 point on a share nine times in ten, but another choice of orbitals often changes a share by 10 to 60% of itself, and typically moves a centre by 0.1 eV, or by 0.3 for an early metal's d and 0.7 for a metal's p."}, "notes": ["Our DFT code projects the states on free atoms' orbitals, made orthogonal by Löwdin's method, and our own script averages over energy, so counts and shares are approximate.", "A shell's centre is the mean energy of the middle 80% of its filled states, over all its element's atoms, and its marks are the means around their 10% and 90% points. Its count includes its share of the bonds, so a formally empty shell has one too.", "Energies are from the valence-band top, and states are counted down to −12 eV. A shell may have gaps between its marks, so its centre is a mean and needn't be a level. Weight in a distant band can pull a mark far out, and the centre too.", "The shares of the highest filled and the lowest empty state are means over any states that are degenerate with them. Those within 0.3 eV can differ, since a flatter band nearby can outweigh that state.", "The rest of the states lies in shells that aren't named, such as most elements' outer s, or in no orbital, as between the atoms.", "The remaining notes are on the crystal's structure and ground state.", "In a crystal of molecules, the gap in r²SCAN+rVV10 was typically 35 to 45% narrower than by G₀W₀ in our tests."], "caution": "Some of these results are doubtful; see the notes after them.", "structure": {"cell": {"a": 10.085, "b": 12.843, "c": 10.442, "beta": 108.7}, "sites": [["C", "4a", 0, 0.0066, 0], ["C", "4a", 0.0532, 0.0409, 0.1475], ["C", "4a", 0.0587, 0.4279, 0.4292], ["C", "4a", 0.0739, 0.4754, 0.5542], ["C", "4a", 0.1943, 0.095, 0.179], ["C", "4a", 0.1973, 0.4683, 0.0842], ["C", "4a", 0.197, 0.241, 0.6989], ["C", "4a", 0.2069, 0.1994, 0.8245], ["C", "4a", 0.2587, 0.1337, 0.3233], ["C", "4a", 0.3103, 0.2323, 0.6508], ["C", "4a", 0.3271, 0.1475, 0.8991], ["C", "4a", 0.3736, 0.4348, 0.9646], ["C", "4a", 0.4011, 0.1833, 0.3433], ["C", "4a", 0.431, 0.1798, 0.7252], ["C", "4a", 0.4401, 0.135, 0.8501], ["H", "4a", 0.018, 0.327, 0.1859], ["H", "4a", 0.0065, 0.4716, 0.6158], ["H", "4a", 0.0636, 0.0272, 0.7132], ["H", "4a", 0.0832, 0.0361, 0.476], ["H", "4a", 0.1029, 0.281, 0.6396], ["H", "4a", 0.1205, 0.2068, 0.8642], ["H", "4a", 0.1844, 0.1613, 0.1101], ["H", "4a", 0.1878, 0.19, 0.3464], ["H", "4a", 0.2213, 0.4215, 0.2642], ["H", "4a", 0.2677, 0.0402, 0.1568], ["H", "4a", 0.2697, 0.0688, 0.3941], ["H", "4a", 0.3038, 0.2668, 0.5542], ["H", "4a", 0.3325, 0.1146, 0.9959], ["H", "4a", 0.346, 0.408, 0.8601], ["H", "4a", 0.3908, 0.2493, 0.2747], ["H", "4a", 0.3958, 0.3662, 0.0299], ["H", "4a", 0.4501, 0.2111, 0.4467], ["H", "4a", 0.4732, 0.1269, 0.3227], ["H", "4a", 0.4759, 0.4255, 0.4329], ["H", "4a", 0.4773, 0.4071, 0.6699], ["O", "4a", 0.2628, 0.4079, 0.1874], ["N", "4a", 0.166, 0.4532, 0.3851], ["N", "4a", 0.2496, 0.4826, 0.9812]], "relaxed_in": "r²SCAN+rVV10", "starting_structure": "a measured one from the Crystallography Open Database"}, "values": {"filled_shells": {"C 2p": {"electrons_per_atom": 2.9, "centre_eV": -4.7, "lower_mark_eV": -9.1, "upper_mark_eV": -1.4}, "H 1s": {"electrons_per_atom": 0.7, "centre_eV": -5.28, "lower_mark_eV": -9.9, "upper_mark_eV": -2.5}, "O 2p": {"electrons_per_atom": 4.7, "centre_eV": -4.98, "lower_mark_eV": -9.4, "upper_mark_eV": -1.1}, "N 2p": {"electrons_per_atom": 3.2, "centre_eV": -4.8, "lower_mark_eV": -10.2, "upper_mark_eV": -0.3}}, "shares_within_0.3_eV_of_the_valence_band_top_percent": {"C 2p": 50, "N 2p": 34, "O 2p": 14, "H 1s": 1, "the rest": 1}, "shares_within_0.3_eV_of_the_conduction_band_bottom_percent": {"C 2p": 75, "N 2p": 18, "H 1s": 1, "the rest": 5}, "shares_of_the_highest_filled_state_percent": {"N 2p": 41, "C 2p": 40, "O 2p": 17, "H 1s": 1, "the rest": 1}, "shares_of_the_lowest_empty_state_percent": {"C 2p": 74, "N 2p": 18, "H 1s": 2, "the rest": 6}}, "ground_state": {"method": "r²SCAN+rVV10", "program": "our DFT code", "energy_above_hull_meV_per_atom": 135, "magnetic_order": "none"}, "notes_on_the_results": {"notes": ["What a shell has below the lowest energy that is counted, as in the 2s bands of N, O and F, is left out, so its count can be short. That limit may run through a band here, so the marks and centres of N 2p may depend on it.", "The remaining notes are on the crystal's structure and ground state.", "Its volume ends 5% smaller than in the measured structure from which it began. The calculation leaves out thermal and zero-point expansion."]}, "run_times": {"this_property": ["Our DFT code, r²SCAN+rVV10 single point with density of states (76 atoms, 48 k-points, 384-point k-mesh for the density of states): 3.5 min on 16 vCPUs (AMD EPYC)."]}}